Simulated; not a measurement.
{"property": "binding energies and charge levels of a defect pair", "host": "quartz-type GeO₂", "formula": "GeO2", "space_group": "P3_121", "defect": "Al on a site of Ge next to F on a site of O", "symbol": "Al_Ge–F_O", "method": "The defects' values and the gaps are calculated by DFT, and not measured. The main ones are the hybrid HSE06's, with PBE0's and r²SCAN's beside them where those were obtained. The program is the DFT code, a plane-wave PAW code, at 420 eV, with one mean-value k-point in each supercell. In every functional the cell is held at r²SCAN's lattice, and the host's sites and the distances between them are r²SCAN's. At each charge r²SCAN relaxed many starts in the small cell (sites, bonds made or broken, spins and random moves), and the best of those in the main cell. HSE06 then relaxed the best few at the charges that might be stable, with further starts where a carrier might settle on one atom. PBE0, whose gap is wider, relaxed HSE06's lowest states again. Charged cells have Kumagai and Oba's correction (Phys. Rev. B 89, 195205), by our own code, with the static permittivity. Band edges are the perfect crystal's in the same functional, a hybrid's from a coarse mesh plus r²SCAN's change to a fine one, and they aren't shifted to the measured gap. As a check of the size, r²SCAN's lowest structures were relaxed again in the large cell. There is no spin–orbit coupling, dispersion term or vibrational energy. Each run's spin is collinear and fixed. Open shells with no net spin were tried only on dangling bonds in a covalent crystal, or where some moments had turned over by themselves. Holes on separate anions were mostly tried only with parallel spins, so their net spin is undecided.", "known_error": "Against 60 measured levels of pairs, most of them in Si and none a deep one in an oxide, this method's HSE06 missed by 0.09 eV on average and by at most 0.42, so close levels or spins may be in the wrong order, and 14 of the 60 came out metastable or at or beyond a band's edge. Against 18 measured binding energies HSE06 missed by 0.21 eV on average and by at most 0.74, nearly always binding too strongly. Other functionals' values weren't checked against measurements. Levels in wide-gap oxides and nitrides are probably less sure, since they move with the share of exact exchange. The large cell moved about 95% of r²SCAN's levels and bindings by 0.09 eV or less, though it tends to move a layered host's further. Searching 61 defects again, with three times the random moves, found a lower state in HSE06 for 5 of them, by 0.2 to 0.5 eV, and at 7 of 183 stable charges.", "definitions": "The two parts are nearest neighbours of their kinds of site, and an interstitial lies beside its partner or on an atom beside it. A binding energy is the separate parts' energy less the pair's, so it's positive where they attract. At a fixed charge the parts share it in the cheapest way that their counted states allow, which may leave a hole (h⁺) or an electron (e⁻) to the crystal. At a given Fermi level each has its own stable charge, and electrons come and go at that level. A neutral defect is the lowest of its neutral state and its charged ones with their carriers given to the crystal, at the band's edge or self-trapped. Each charge has the lowest sites, shape and spin that were found for it, so a level may join states on unlike sites. Levels are thermodynamic. Stable charges, structures and unlabelled values are HSE06's. A level at or just beyond an edge is of a localised state, and may lie inside the real gap, above all where HSE06's is too narrow. Another functional's values are for the same charges, from its own valence band, and may lie outside its own gap. They're left out where no such state was obtained in it, or its lowest isn't counted. A state isn't counted if a carrier has over 30% of its weight spread on the far half of the atoms, so shallow, hydrogen-like levels are missing, and such a donor or acceptor shows as charged across the gap. Nor is one in which the host breaks down at an extreme charge, by joining its anions with more holes than the parts bring or by further atoms leaving their sites, though most that have a milder charge's shape do count, as do most pairs with v_O at +2. Such states weren't searched in full. A state's energy is its cell's less the perfect cell's, with its electrons exchanged at the valence band's top and no reservoir for its atoms. Its nearest atoms are in Å from its middle. An atom's moment is the spin in its share of the cell, which can be a neighbour's dangling bond's. A small v is a vacancy.", "notes_with_values_in_HSE06_unless_they_name_another_method": ["Some of these results are doubtful; see the notes after them."], "band_gap_eV": {"HSE06": 5.47, "PBE0": 6.21, "r2SCAN": 4.22}, "binding_energies": {"at_fixed_charge": [{"reaction": "Al_Ge(0) + F_O(+1) → Al_Ge–F_O(+1)", "binding_eV": {"HSE06": 0.64, "PBE0": 0.64, "r2SCAN": 0.67, "r2SCAN_in_the_large_cell": 0.67}}, {"reaction": "Al_Ge(-1) + F_O(+1) → Al_Ge–F_O(0)", "binding_eV": {"HSE06": 1.53, "PBE0": 1.53, "r2SCAN": 1.47, "r2SCAN_in_the_large_cell": 1.48}}, {"reaction": "Al_Ge(-1) + F_O(-1) → Al_Ge–F_O(-2)", "binding_eV": {"HSE06": -0.89, "PBE0": -0.88, "r2SCAN": -0.89, "r2SCAN_in_the_large_cell": -0.92}}], "by_fermi_level_in_HSE06": [{"fermi_level": "the host's own trapped hole's", "reaction": "Al_Ge(+1) + F_O(+1) + e⁻ → Al_Ge–F_O(+1)", "binding_eV": {"HSE06": 0.16}}, {"fermi_level": "mid-gap", "reaction": "Al_Ge(-1) + F_O(+1) → Al_Ge–F_O(0)", "binding_eV": {"HSE06": 1.53}}, {"fermi_level": "the conduction band's bottom", "reaction": "Al_Ge(-1) + F_O(-1) → Al_Ge–F_O(-2)", "binding_eV": {"HSE06": -0.89}}], "between_neutral_defects_in_HSE06": {"binding_eV": {"HSE06": 4.77}, "with_their_carriers_in_the_crystal": []}, "further_apart_in_r2SCAN": {"charge": 0, "about": "Some pairings beyond nearest neighbours, on the nearest pair's kinds of site, each relaxed once at its spin, with no search. A negative energy means that it's bound more strongly.", "pairings": [{"sites_apart_Å": 3.39, "energy_above_the_nearest_pair_eV": {"r2SCAN": 0.72}}, {"sites_apart_Å": 3.42, "energy_above_the_nearest_pair_eV": {"r2SCAN": 0.93}}, {"sites_apart_Å": 3.63, "energy_above_the_nearest_pair_eV": {"r2SCAN": 0.78}}, {"sites_apart_Å": 4.08, "energy_above_the_nearest_pair_eV": {"r2SCAN": 0.77}}]}}, "stable_charges_in_HSE06": [1, 0, -2], "charge_transition_levels": [{"transition": "(+1/0)", "above_valence_band_eV": {"HSE06": 0.57, "PBE0": 0.96, "r2SCAN": 0.04, "r2SCAN_in_the_large_cell": 0.03}, "below_conduction_band_in_HSE06_eV": 4.9}, {"transition": "(0/-2)", "above_valence_band_eV": {"HSE06": 5.45, "PBE0": 5.85, "r2SCAN": 4.48, "r2SCAN_in_the_large_cell": 4.49}, "below_conduction_band_in_HSE06_eV": 0.02}], "levels_of_metastable_charges_between": [{"transition": "(-1/-2)", "above_valence_band_eV": {"HSE06": 5.22, "r2SCAN": 4.31}, "below_conduction_band_in_HSE06_eV": 0.24}], "parts_alone": {"Al_Ge": {"stable_charges_in_HSE06": [1, 0, -1], "charge_transition_levels": [{"transition": "(+1/0)", "above_valence_band_eV": {"HSE06": 0.51, "PBE0": 0.91, "r2SCAN": -0.09, "r2SCAN_in_the_large_cell": -0.08}, "below_conduction_band_in_HSE06_eV": 4.95}, {"transition": "(0/-1)", "above_valence_band_eV": {"HSE06": 1.45, "PBE0": 1.84, "r2SCAN": 0.84, "r2SCAN_in_the_large_cell": 0.84}, "below_conduction_band_in_HSE06_eV": 4.02}]}, "F_O": {"stable_charges_in_HSE06": [1, -1], "charge_transition_levels": [{"transition": "(+1/-1)", "above_valence_band_eV": {"HSE06": 4.24, "PBE0": 4.64, "r2SCAN": 3.3, "r2SCAN_in_the_large_cell": 3.29}, "below_conduction_band_in_HSE06_eV": 1.22}], "levels_of_metastable_charges_between": [{"transition": "(+1/0)", "above_valence_band_eV": {"HSE06": 4.69, "PBE0": 5.09, "r2SCAN": 3.69, "r2SCAN_in_the_large_cell": 3.67}, "below_conduction_band_in_HSE06_eV": 0.78}, {"transition": "(0/-1)", "above_valence_band_eV": {"HSE06": 3.8, "PBE0": 4.19, "r2SCAN": 2.91, "r2SCAN_in_the_large_cell": 2.91}, "below_conduction_band_in_HSE06_eV": 1.67}]}}, "states": [{"method": "HSE06", "charge": 1, "stable_for_fermi_levels_eV": [0.0, 0.57], "net_spin_μB": 1, "structure": "One Al lies on a 4-fold site of Ge, with 3 O at 1.68 to 1.83 Å and 1 F at 1.78 Å. One F lies on a 2-fold site of O, with 1 Al at 1.78 Å and 1 Ge at 1.88 Å. Those two atoms are 1.78 Å apart. Its largest moments, in μB, are 0.82 on O.", "energy_eV": {"HSE06": 3513.007}, "of_which_Kumagai_Oba_correction_eV": 0.204, "nearest_atoms": ["Al 0.39 -0.74 -0.29", "F -0.39 0.74 0.29", "O 1.84 -0.38 -1.06", "O 0.13 -1.83 0.98", "O -0.68 -1.39 -1.62", "Ge -1.49 1.31 1.70"], "next_state_found": {"method": "HSE06", "higher_by_eV": {"HSE06": 0.09}, "net_spin_μB": 1, "structure": "One Al lies on a 4-fold site of Ge, with 3 O at 1.68 to 1.82 Å and 1 F at 1.79 Å. One F lies on a 2-fold site of O, with 1 Al at 1.79 Å and 1 Ge at 1.85 Å. Those two atoms are 1.79 Å apart. Its largest moments, in μB, are 0.84 on O."}}, {"method": "HSE06", "charge": 0, "stable_for_fermi_levels_eV": [0.57, 5.45], "net_spin_μB": 0, "structure": "One Al lies on a 4-fold site of Ge, with 3 O at 1.70 to 1.71 Å and 1 F at 1.88 Å. One F lies on a 2-fold site of O, with 1 Ge at 1.81 Å and 1 Al at 1.88 Å. Those two atoms are 1.88 Å apart.", "energy_eV": {"HSE06": 3513.573}, "of_which_Kumagai_Oba_correction_eV": 0, "nearest_atoms": ["Al 0.52 0.32 0.71", "F -0.52 -0.32 -0.71", "O 2.04 0.48 -0.03", "O -0.23 1.79 1.12", "O 0.29 -0.88 1.91", "Ge -2.21 -0.14 -1.34"], "next_state_found": {"method": "HSE06", "higher_by_eV": {"HSE06": 0.27}, "net_spin_μB": 0, "structure": "One Al lies between the sites, with 4 O at 1.70 to 2.02 Å. One F lies on a 2-fold site of O, with 1 Ge at 1.71 Å. A 4-fold site of Ge is empty, 1.23 Å from the Al and 1.81 Å from the F. Those two atoms are 3.03 Å apart."}}, {"method": "HSE06", "charge": -1, "stable_for_fermi_levels_eV": null, "net_spin_μB": 1, "structure": "One F lies 0.56 Å from a 2-fold site of O, with 1 Al at 1.72 Å, 1 Ge at 2.29 Å and 4 O at 2.66 to 2.86 Å. One Al lies on a 4-fold site of Ge, with 1 F at 1.72 Å and 3 O at 1.72 to 1.74 Å. Those two atoms are 1.72 Å apart. Its largest moments, in μB, are 0.48 on Ge and 0.13 on F.", "energy_eV": {"HSE06": 3519.251}, "of_which_Kumagai_Oba_correction_eV": 0.319}, {"method": "HSE06", "charge": -2, "stable_for_fermi_levels_eV": [5.45, 5.47], "net_spin_μB": 0, "structure": "One F lies between the sites, with 1 Al at 1.73 Å, 7 O at 2.53 to 3.25 Å and 3 Ge at 2.56 to 3.21 Å. One Al lies 0.32 Å from a 4-fold site of Ge, with 1 F at 1.73 Å and 3 O at 1.77 to 1.78 Å. A 2-fold site of O is empty, 1.24 Å from the F and 1.57 Å from the Al. Those two atoms are 1.73 Å apart.", "energy_eV": {"HSE06": 3524.476}, "of_which_Kumagai_Oba_correction_eV": 1.154, "nearest_atoms": ["F -0.82 0.02 0.24", "Al 0.77 -0.67 0.12", "Ge 0.47 1.54 -1.57", "O 1.82 -0.19 1.46", "O 0.18 -2.28 0.57", "O 1.88 -1.05 -1.22"], "next_state_found": {"method": "HSE06", "higher_by_eV": {"HSE06": 0.09}, "net_spin_μB": 0, "structure": "One O lies between the sites, with 1 Ge at 1.70 Å and 1 Al at 1.72 Å. One F lies between the sites, with 1 Al at 1.74 Å, 2 Ge at 2.26 to 2.91 Å and 5 O at 2.44 to 2.71 Å. One Al lies 0.62 Å from a 4-fold site of Ge, with 3 O at 1.72 to 1.74 Å and 1 F at 1.74 Å. A 2-fold site of O is empty, 1.30 Å from the O, 1.26 Å from the F and 1.36 Å from the Al. A 2-fold site of O is empty, 1.73 Å from the O, 3.76 Å from the F and 2.30 Å from the Al. The two empty sites are 2.79 Å apart."}}], "search": {"charges_tried": [-4, -3, -2, -1, 0, 1, 2], "r2SCAN_relaxations_in_the_small_cell": 397, "r2SCAN_relaxations_in_the_main_cell": 48, "HSE06_relaxations": 26}, "host_crystal": {"lattice": "relaxed in r²SCAN", "primitive_cell_Å": ["4.9865 0.0000 0.0000", "-2.4932 4.3184 0.0000", "0.0000 0.0000 5.6772"], "atoms_Å": ["Ge 2.2495 0.0000 1.8924", "Ge -1.1247 1.9481 3.7848", "Ge 1.3685 2.3703 0.0000", "O -1.2737 3.0090 2.4028", "O 0.5242 1.7109 4.2952", "O 0.7495 3.9169 0.5104", "O 3.2427 0.4015 3.2744", "O 1.2196 1.3094 1.3820", "O 3.0174 2.6075 5.1668"], "static_permittivity_in_r2SCAN_xx_yy_zz": [5.9, 5.9, 6.0], "supercells": {"small": {"atoms": 72, "nearest_image_Å": 10.3}, "main": {"atoms": 126, "nearest_image_Å": 12.4, "matrix": [[0, 1, -2], [2, -1, 0], [-3, -2, 0]], "k_point": [0.23, 0.353, -0.208]}, "large": {"atoms": 270, "nearest_image_Å": 16}}}, "notes_on_the_results": {"notes_with_values_in_HSE06_unless_they_name_another_method": ["Al_Ge–F_O(-2) was, in r²SCAN, 0.33 eV lower with its parts further apart, which isn't counted.", "In HSE06 the host traps a hole by itself, 0.03 eV from the band's edge, so a further one that a defect holds no more than 0.05 eV deeper isn't counted."]}, "run_times": ["search of many r²SCAN relaxations, four at a time, in the small cell, 10 runs (72 atoms): 772 to 1,538 s each on 16 vCPUs (AMD EPYC).", "r²SCAN relaxation, in the main cell, 53 runs: 32 to 211 s each on 8 vCPUs (AMD EPYC).", "HSE06 band edges, in the primitive cell (9 atoms): 16 s on 32 vCPUs (AMD EPYC).", "r²SCAN band edges, in the primitive cell, 2 runs (9 atoms): 5 to 15 s each on 32 vCPUs (AMD EPYC).", "HSE06 relaxation, in the main cell, 27 runs: 5 to 23 s each on one H100.", "r²SCAN relaxation, in the large cell, 4 runs: 4 to 11 s each on one H100.", "PBE0 relaxation, in the main cell, 4 runs: 5 to 12 s each on one H100.", "PBE0 band edges, in the primitive cell (9 atoms): 15 s on 32 vCPUs (AMD EPYC)."]}